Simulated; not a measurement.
{"formula": "C18H12AuS12", "space_group": "P-1", "property": "plasma frequency and Fermi velocity", "method": {"name": "r²SCAN+rVV10", "program": "The DFT code and BoltzTraP2 26.3.1", "known_error": "In our tests on 28 metals, its plasma frequencies missed the measured ones by 13% in the median and were mostly too high, most of all in the magnets Fe and FeSn, at 1.7 and 2.6 times the measured."}, "notes": ["BoltzTraP2 interpolated the bands from 602 irreducible k-points. The sums over the Fermi surface are at 300 K, without spin–orbit coupling. The plasma frequency is Drude's, unscreened. All electrons are taken to have one mean free path λ, which isn't calculated. Correlations that make electrons heavier are left out.", "These are the figures of the magnetic order that is given, and can change much with that order.", "The remaining notes are on the crystal's structure and ground state.", "Without a U, r²SCAN+rVV10 can turn an insulating salt or complex with moments into a metal."], "caution": "The crystal's structure or ground state is in some doubt; see the notes after the results.", "structure": {"cell": {"a": 6.363, "b": 7.296, "c": 12.103, "alpha": 89.47, "beta": 83.35, "gamma": 76.66}, "sites": [["Au", "1a", 0, 0, 0], ["C", "2i", 0.107, 0.8848, 0.7442], ["C", "2i", 0.107, 0.4168, 0.8142], ["C", "2i", 0.2348, 0.4558, 0.9102], ["C", "2i", 0.2812, 0.3673, 0.7185], ["C", "2i", 0.3076, 0.8861, 0.7733], ["C", "2i", 0.3707, 0.7844, 0.566], ["C", "2i", 0.4608, 0.7259, 0.4602], ["C", "2i", 0.4794, 0.4217, 0.8642], ["C", "2i", 0.4798, 0.369, 0.7456], ["H", "2i", 0.0269, 0.3002, 0.8329], ["H", "2i", 0.0199, 0.4599, 0.2027], ["H", "2i", 0.1741, 0.6009, 0.9408], ["H", "2i", 0.2135, 0.3632, 0.9799], ["H", "2i", 0.4193, 0.6913, 0.0923], ["H", "2i", 0.4572, 0.4519, 0.128], ["S", "2i", 0.0933, 0.825, 0.6069], ["S", "2i", 0.1328, 0.0593, 0.1669], ["S", "2i", 0.261, 0.3089, 0.5825], ["S", "2i", 0.3035, 0.6879, 0.3577], ["S", "2i", 0.3568, 0.9421, 0.905], ["S", "2i", 0.4746, 0.1734, 0.3316]], "relaxed_in": "r²SCAN+rVV10", "starting_structure": "a measured one from the Crystallography Open Database"}, "values": {"plasma_frequency_eV": 0.97, "rms_fermi_velocity_1e5_m_per_s": 1.8, "resistivity_times_mean_free_path_1e-16_ohm_m2": 102, "lowest_plasma_frequency_eV": 0.53, "highest_plasma_frequency_eV": 1.39, "resistivity_times_mean_free_path_along_best_axis_1e-16_ohm_m2": 53.1, "resistivity_times_mean_free_path_along_worst_axis_1e-16_ohm_m2": 296, "spin_polarisation_of_current_percent": 5}, "ground_state": {"method": "r²SCAN+rVV10", "program": "dft", "energy_above_hull_meV_per_atom": 200, "magnetic_order": "ferromagnetic", "kind_of_order_is_decided_in_this_method": false}, "notes_on_the_results": {"notes": ["The plasma frequency is 1.39 eV at 18° from [1−10], 0.77 at 17° from [110] and 0.53 at 15° from the normal to the ab plane, with a root mean square of 0.97.", "The resistivity times λ is 53.1 × 10⁻¹⁶ Ω m² at 20° from [1−10], 139 at 15° from [110] and 296 at 10° from the normal to the ab plane, with a harmonic mean of 102.", "The mean plasma frequency is 0.70 eV for the majority spin and 0.67 eV for the minority spin, which add in squares. In these sums the two spins have 0.09 and 0.05 states per eV and atom, with root-mean-square velocities of 1.63 and 2.07 × 10⁵ m/s. With one relaxation time, the current's spin polarisation is 5%, in favour of the majority spin.", "The remaining notes are on the crystal's structure and ground state.", "The magnetic order is undecided, since no order with opposed spins was tried. DFT often gives a metal weak moments that the real one lacks, so this one's may not be real.", "The ground state's Fermi level lies about 0.5 eV below a gap of about 1.1 eV, with 3 holes between them for every 43 atoms."]}, "run_times": {"this_property": ["r²SCAN+rVV10 single point with band energies, 5 runs (43 atoms, 168 k-points, spin-polarised): from 1.8 min (bands at 217 k-points) to 3.2 min (bands at 602 k-points) on 16 vCPUs (AMD EPYC), summing to 12 min.", "BoltzTraP2, band interpolation and Boltzmann transport, 3 runs (43 atoms, 6 bands): from 2 s (82 irreducible k-points) to 3 s (602 irreducible k-points) on 4 vCPUs (Intel Xeon), summing to 7 s.", "Together these used 3.2 vCPU-hours."]}}